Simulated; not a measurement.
{"formula": "PdAu6Sn", "space_group": "Amm2", "property": "orbital make-up of the electronic states", "method": {"name": "r²SCAN, with Löwdin's projections of the states", "program": "our DFT code", "known_error": "In our tests on 61 crystals, our DFT code and VASP agreed within 0.05 eV on a centre and 1 point on a share nine times in ten, but another choice of orbitals often changes a share by 10 to 60% of itself, and typically moves a centre by 0.1 eV, or by 0.3 for an early metal's d and 0.7 for a metal's p."}, "notes": ["Our DFT code projects the states on free atoms' orbitals, made orthogonal by Löwdin's method, and our own script averages over energy, so counts and shares are approximate.", "A shell's centre is the mean energy of the middle 80% of its filled states, over all its element's atoms, and its marks are the means around their 10% and 90% points. Its count includes its share of the bonds, so a formally empty shell has one too.", "Energies are from the Fermi level, and states are counted down to −12 eV, or −17 for Sn 5s and Sn 5p. A shell may have gaps between its marks, so its centre is a mean and needn't be a level. Weight in a distant band can pull a mark far out, and the centre too.", "Densities of states are of both spins, and are converged to about 5%, except beside narrow peaks and in dips. Those at the Fermi level are averaged over about 0.1 eV, so beside a steep edge they take in its tail.", "These states are calculated without spin–orbit coupling, which would split Au 5d and Sn 5p."], "caution": "Some of these results are doubtful; see the notes after them.", "values": {"filled_shells": {"Pd 4d": {"electrons_per_atom": 9.5, "centre_eV": -2.45, "lower_mark_eV": -5.0, "upper_mark_eV": -1.2}, "Au 5d": {"electrons_per_atom": 9.7, "centre_eV": -4.44, "lower_mark_eV": -6.3, "upper_mark_eV": -2.4}, "Sn 5s": {"electrons_per_atom": 1.6, "centre_eV": -7.6, "lower_mark_eV": -10.1, "upper_mark_eV": -1.3}, "Sn 5p": {"electrons_per_atom": 2.8, "centre_eV": -4.33, "lower_mark_eV": -7.3, "upper_mark_eV": -0.6}}, "states_at_the_fermi_level_per_eV_per_atom": 0.35, "mean_states_per_eV_per_atom_in_ranges_from_the_fermi_level": {"−1.5 to 0 eV": 0.4, "−0.3 to 0 eV": 0.36, "0 to 0.3 eV": 0.28, "0 to 1.5 eV": 0.3}, "shares_at_the_fermi_level_percent": {"Au 5d": 22, "Sn 5p": 16, "Pd 4d": 13, "Sn 5s": 6, "the rest": 43}, "states_at_the_fermi_level_per_eV_per_atom_of_its_element": {"Pd 4d": 0.36, "Au 5d": 0.1, "Sn 5s": 0.16, "Sn 5p": 0.45}}, "structure": {"cell": {"a": 4.906, "b": 5.696, "c": 10.159}, "sites": [["Pd", "2a", 0, 0, 0], ["Au", "2b", 0.5, 0, 0.1628], ["Au", "2b", 0.5, 0, 0.6667], ["Au", "4d", 0, 0.2498, 0.2495], ["Au", "4e", 0.5, 0.2465, 0.915], ["Sn", "2a", 0, 0, 0.4988]], "relaxed_in": "r²SCAN", "starting_structure": "a calculated one from the Alexandria database"}, "ground_state": {"method": "r²SCAN", "program": "our DFT code", "energy_above_hull_meV_per_atom": 53, "magnetic_order": "none"}, "notes_on_the_results": {"notes": ["Within 1.5 eV of the Fermi level the density of states, per eV and atom and averaged over about 0.1 eV, is highest (0.85) at the lower end of that range. Within 1.5 eV of the Fermi level it is lowest (0.24) at +0.30 eV.", "The rest of the states lies in shells that aren't named, such as most elements' outer s, or in no orbital, as between the atoms. At the Fermi level it is so large that the named shells are a poor description. Most metals' empty p shells aren't projected on, so their neighbours' counts and shares take in part of that weight."]}, "run_times": {"this_property": ["Our DFT code, r²SCAN single point with density of states (8 atoms, 7×7×7 k-mesh, 2,366-point k-mesh for the density of states): 41 s on 16 vCPUs (AMD EPYC)."]}}